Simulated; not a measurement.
{"formula": "LiTaCl6", "space_group": "P-31m", "property": "Bader charges", "method": {"name": "r²SCAN+rVV10, with Bader's analysis of the density", "program": "our DFT code", "known_error": "In our tests on over 100 crystals, our DFT code's and VASP's mean charges of an element differed by 0.01 e in the median, and by about 0.3 e at most, in perchlorates, where our DFT code's match a calculation with all the electrons."}, "notes": ["A Bader charge is not an oxidation state: in a salt it's usually smaller, and in an alloy it also counts how the atoms share the space.", "Our own script averages the atoms' charges, and gives any maximum of the density on a bond between two like atoms of a non-metal or metalloid to those atoms.", "The values leave out spin–orbit coupling.", "The remaining notes are on the crystal's structure and ground state.", "The gap of a halide in r²SCAN+rVV10 is typically 25 to 35% too narrow, by our tests."], "structure": {"cell": {"a": 6.153, "c": 6.11}, "sites": [["Li", "1a", 0, 0, 0], ["Ta", "1b", 0, 0, 0.5], ["Cl", "6k", 0.309, 0, 0.2714]], "relaxed_in": "r²SCAN+rVV10", "starting_structure": "a calculated one from the Alexandria database"}, "values": {"mean_charges_e": {"Li": 0.91, "Ta": 2.61, "Cl": -0.59}, "mean_basin_volumes_Å3": {"Li": 3.5, "Ta": 10.7, "Cl": 30.7}}, "ground_state": {"method": "r²SCAN+rVV10", "program": "our DFT code", "energy_above_hull_meV_per_atom": 37, "magnetic_order": "none"}, "notes_on_the_results": {"notes": ["The remaining notes are on the crystal's structure and ground state.", "The crystal's relaxation began in space group C2/m with 8 atoms in the primitive cell, and ended within 0.03 Å of the higher symmetry of space group P-31m.", "The crystal lies 37 meV per atom above another structure of this formula, one from our own calculations in space group R3."]}, "run_times": {"this_property": ["Our DFT code, r²SCAN+rVV10 single point with Bader charges (8 atoms, 192 k-points): 10 s on 4 vCPUs (AMD EPYC)."]}}